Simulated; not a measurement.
{"formula": "AgCrZrS4", "space_group": "Imma", "property": "Raman spectrum", "method": {"name": "harmonic modes at Γ, from force constants by displacements in r²SCAN, and Raman tensors by perturbation theory in PBEsol, with Placzek's formula for a powder's areas at 532 nm and 300 K, off resonance", "program": "The DFT code, with our own scripts for the modes, their symmetries and their areas", "known_error": "In our tests on 11 magnets with a gap, ten of them with a U, half of 62 measured Raman lines were met within 1.2%, and nine in ten within 3.8%."}, "notes": ["Strongest means of largest area. Widths aren't calculated, and a narrow line may stand taller.", "At third order the DFT code takes a magnet only in a GGA without a U, whose gap is usually far too narrow, and the response may then be several times too large.", "Only a few kinds of bond are examined in naming a mode's motion, so it may also stretch others.", "Scattering by magnons is left out.", "The remaining notes are on the crystal's structure and ground state.", "r²SCAN can choose the wrong magnetic order, or give one to a crystal that really has none."], "caution": "Some of these results are doubtful; see the notes after them.", "structure": {"cell": {"a": 7.366, "b": 7.526, "c": 10.395}, "sites": [["Ag", "4e", 0, 0.25, 0.6388], ["Cr", "4c", 0.25, 0.25, 0.25], ["Zr", "4a", 0, 0, 0], ["S", "8h", 0, 0.0364, 0.2455], ["S", "8i", 0.2371, 0.25, 0.0138]], "relaxed_in": "r²SCAN", "starting_structure": "a calculated one from the Materials Project"}, "values": {"lines_allowed_by_symmetry": 15, "strongest_line_cm-1": null, "strongest_line_percent_of_area": null, "strongest_line_efficiency_1e-9_per_cm_per_sr": null, "total_efficiency_1e-9_per_cm_per_sr": null, "lines": [{"frequency_cm-1": 77, "symmetry": "Ag", "area_percent_of_strongest": null, "kinetic_energy_and_motion": "Ag 96%"}, {"frequency_cm-1": 79, "symmetry": "B2g", "area_percent_of_strongest": null, "kinetic_energy_and_motion": "Ag 97%"}, {"frequency_cm-1": 86, "symmetry": "B3g", "area_percent_of_strongest": null, "kinetic_energy_and_motion": "Ag 93%"}, {"frequency_cm-1": 213, "symmetry": "B2g", "area_percent_of_strongest": null, "kinetic_energy_and_motion": "S 99%; stretches Cr–S"}, {"frequency_cm-1": 226, "symmetry": "B1g", "area_percent_of_strongest": null, "kinetic_energy_and_motion": "S 100%; stretches Cr–S"}, {"frequency_cm-1": 239, "symmetry": "Ag", "area_percent_of_strongest": null, "kinetic_energy_and_motion": "S 99%; stretches Cr–S"}, {"frequency_cm-1": 242, "symmetry": "B3g", "area_percent_of_strongest": null, "kinetic_energy_and_motion": "S 99%"}, {"frequency_cm-1": 247, "symmetry": "B1g", "area_percent_of_strongest": null, "kinetic_energy_and_motion": "S 100%"}, {"frequency_cm-1": 269, "symmetry": "B2g", "area_percent_of_strongest": null, "kinetic_energy_and_motion": "S 100%"}, {"frequency_cm-1": 284, "symmetry": "Ag", "area_percent_of_strongest": null, "kinetic_energy_and_motion": "S 100%"}, {"frequency_cm-1": 286, "symmetry": "B3g", "area_percent_of_strongest": null, "kinetic_energy_and_motion": "S 97%"}, {"frequency_cm-1": 312, "symmetry": "B2g", "area_percent_of_strongest": null, "kinetic_energy_and_motion": "S 98%; stretches Ag–S"}, {"frequency_cm-1": 324, "symmetry": "Ag", "area_percent_of_strongest": null, "kinetic_energy_and_motion": "S 98%; stretches Ag–S"}, {"frequency_cm-1": 342, "symmetry": "B3g", "area_percent_of_strongest": null, "kinetic_energy_and_motion": "S 98%"}, {"frequency_cm-1": 372, "symmetry": "Ag", "area_percent_of_strongest": null, "kinetic_energy_and_motion": "S 100%; stretches Ag–S"}], "optical_modes_by_where_symmetry_allows_them": {"Raman": "5Ag + 2B1g + 4B2g + 4B3g", "infrared": "8B1u + 6B2u + 6B3u", "neither Raman nor infrared": "4Au"}, "mean_electronic_permittivity_in_PBEsol": null}, "ground_state": {"method": "r²SCAN", "program": "dft", "energy_above_hull_meV_per_atom": 6, "magnetic_order": "antiferromagnetic"}, "notes_on_the_results": {"notes": ["The program's own bound on the numerical error of the Raman tensors, in PBEsol, stayed over a quarter of their largest entry on the meshes that were tried. So the lines' areas, the permittivity and any longitudinal frequency are unsettled, and nothing that rests on them counts as a value.", "By the unsettled areas, the line of largest area, at 372 cm⁻¹ and of symmetry Ag, has an efficiency of 6032 × 10⁻⁹ per cm and steradian, and 30% of the area of all the lines. Together, they have 19908 × 10⁻⁹ per cm and steradian.", "In the vibration at 372 cm⁻¹, with the largest move of an atom taken as 0.1 Å, the first-order changes of length include +0.03 Å for Cr–S (2.45 to 2.46 Å long), −0.10 to −0.06 Å for Ag–S (2.47 to 2.50 Å long, and changing most at 2.50) and +0.05 to +0.06 Å for Zr–S (2.57 Å long).", "For the three strongest lines by the unsettled areas, the sites with at least 15% of the kinetic energy are: S2 (65%) and S1 (35%) in the Ag line at 372 cm⁻¹; Ag (96%) in the Ag line at 77 cm⁻¹; S1 (69%) and S2 (30%) in the Ag line at 324 cm⁻¹. An element's sites are numbered in the structure's order.", "The Raman tensors hadn't settled with the k-points and the real-space grids. The DFT code bounds their error by 56% of the largest entry, and a strength goes as their square.", "With a least direct gap of only 0.55 eV in PBEsol, the Raman strengths are rough, and in our test a gap of 1.2 eV gave ZnO the wrong strongest line. They grow fast as a gap narrows, so any error in the gap shows in them, and a laser of 2.33 eV that is near the real gap, or above it, gives other strengths, by resonance.", "A separate calculation of its harmonic spectrum, by frozen waves, found no imaginary mode at its own wavevectors.", "The remaining notes are on the crystal's structure and ground state.", "Learned potentials relaxed some other structures of this formula and put them higher, and DFT didn't calculate them, so one may still be lower.", "Without a U, the gap in r²SCAN of a compound with moments on an open d shell can be several times too narrow."]}, "run_times": {"this_property": ["r²SCAN finite-difference Γ-point phonons with their ground state, 2 runs (28 atoms, spin-polarised): 13 min (36 k-points) and 60 min (150 k-points) on 16 vCPUs.", "PBEsol single point (28 atoms, 3×3×3 k-mesh, spin-polarised): 28 s on 4 vCPUs (Intel Xeon).", "PBEsol single point (28 atoms, 72 k-points, spin-polarised): 31 s on 16 vCPUs (Intel Xeon).", "PBEsol DFPT Raman tensors and χ⁽²⁾ with their ground state (28 atoms, 3×3×3 k-mesh, 288-point k-mesh for the field's response in a reduced basis, spin-polarised): 62 min on 32 vCPUs (Intel Xeon).", "PBEsol DFPT Raman tensors and χ⁽²⁾ with their ground state, stopped by an error (28 atoms, 60 k-points, spin-polarised): 22 min on 16 vCPUs (Intel Xeon).", "PBEsol single point with band energies, 4 runs (28 atoms, 72 k-points, spin-polarised): from 35 s (bands at 5 k-points) to 72 s (bands at 72 k-points) on 16 vCPUs (Intel Xeon), summing to 3.2 min.", "Together these used 59 vCPU-hours."]}}